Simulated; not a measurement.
{"formula": "BeSe", "space_group": "P6_3mc", "property": "spin–orbit splittings at the band edges", "method": {"name": "r²SCAN with spin–orbit coupling", "program": "dft", "known_error": "In our tests on 11 semiconductors with no atom heavier than tellurium, r²SCAN's split-off energies were typically 5% under the measured ones (in Carrier and Wei, arXiv:cond-mat/0403409), while its gaps are usually too narrow, and its spin splittings have had only one test against measurement (Sakano et al., arXiv:1205.3005)."}, "notes": ["The bands, and so the gap, were made self-consistent with spin–orbit coupling, with no atom moved.", "The remaining notes are on the crystal's structure and ground state.", "The gap in r²SCAN is typically 20 to 30% too narrow, by our tests."], "values": {"r²SCAN_gap_without_the_coupling_eV": 3.71, "r²SCAN_gap_with_the_coupling_eV": 3.57, "valence_top_at": "Γ", "conduction_bottom_at": "K", "valence_split_off_energy_eV": 0.44, "valence_spin_splitting_meV": 0, "valence_spin_splitting_coefficient_α_eV_Å": "under 0.05", "conduction_spin_splitting_meV": 0}, "measured": ["Measured on BeSe (F-43m): band gap 4.2 eV.", "Measured on BeSe (adamantine, F-43m): band gap 4.3 eV (300 K)."], "structure": {"cell": {"a": 3.64, "c": 6.004}, "sites": [["Be", "2b", "1/3", "2/3", 0], ["Se", "2b", "1/3", "2/3", 0.3738]], "relaxed_in": "r²SCAN", "starting_structure": "a calculated one from the Alexandria database"}, "ground_state": {"method": "r²SCAN", "program": "dft", "energy_above_hull_meV_per_atom": 7, "magnetic_order": "none"}, "notes_on_the_results": {"notes": ["Without the coupling, the valence edge at Γ has three levels within 172 meV. With it, the second pair of levels there lies 102 meV lower than the first, and the third 512 meV lower. That fits one threefold level which the crystal field has split, with a split-off energy of 437 meV, though the levels' orbitals weren't examined.", "Without the coupling, the conduction edge isn't a threefold level that lies clear of the other bands, so it gets no split-off energy.", "Spins at the valence edge: the band's two branches lie within 1 meV of each other. Near Γ they have no splitting that is linear in k, or one with a coefficient under 0.05 eV Å.", "Spins at the conduction edge: the band's two branches lie within 1 meV of each other. The edge is a valley away from the k-points at which time reversal makes them meet, so it has no linear coefficient.", "The remaining notes are on the crystal's structure and ground state.", "The crystal lies 7 meV per atom above another structure of this formula, one from the Materials Project in space group F-43m."]}, "run_times": {"this_property": ["r²SCAN+SOC single point with band energies (4 atoms, 196 k-points, with a search for the band edges over many further k-points): 6 s on 4 vCPUs (AMD EPYC)."]}}